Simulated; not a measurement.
{"formula": "K3Ca2NpO6", "space_group": "C2/m", "property": "relaxed structure and formation energy", "method": {"name": "r²SCAN+U (U = 1 eV on Np)", "program": "dft", "known_error": "On 18 oxides and halides of Np and Pu in our tests, each left out of the fit of its elements' energies, it missed measured formation enthalpies by 0.04 eV per atom on average, but, partly against estimated enthalpies, it put some halides 0.05 to 0.27 too low."}, "notes": ["A learned potential took the relaxation's first steps, and DFT finished it. No distortion of lower symmetry was looked for, except any that an order of spins or orbitals brings, so the crystal may be unstable against one.", "The values with spin–orbit coupling rest on a further run, with no atom moved and the spins started along c. All the others leave it out.", "The hull is built from a list of measured and predicted phases of these elements, in the same method. Most of those were relaxed by a learned potential and then loosely by DFT, which in a few left the potential's cell as it was.", "The energies of the metals with a U, and of O₂, F₂ and Cl₂, each have a shift that is fitted to measured formation enthalpies.", "A label such as K1 counts that element's sites, in the structure's order.", "The formation energy is relative to bcc K, fcc Ca, Np's fitted energy and O₂'s fitted energy.", "Our list of phases has no other structure of this formula, so none was compared.", "The moments on neptunium are the spins alone, without the orbital moment, which opposes the spin and is usually as large or larger. The real moments on neptunium, and their order, may be quite different, or they may vanish.", "Neptunium has no stable isotope, so this crystal is radioactive.", "The formation energy isn't corrected for spin–orbit coupling.", "In our tests on NpO₂ and PuO₂, the gap in r²SCAN+U was 0.9 to 1.4 eV too narrow (against the measured gaps in McCleskey et al., J. Appl. Phys. 113, 013515, 2013).", "With spin–orbit coupling a gap in r²SCAN+U is usually too narrow, so it needn't be nearer the real one than the gap without.", "r²SCAN+U can choose the wrong magnetic order, or give one to a crystal that really has none."], "caution": "Some of these results are doubtful; see the notes after them.", "values": {"formation_energy_eV_per_atom": -2.759, "energy_above_hull_meV_per_atom": 0, "band_gap_eV": 1.84, "gap_is_direct": false, "least_direct_gap_eV": 1.91, "density_g_per_cm3": 4.58, "volume_Å3_per_atom": 16.04, "magnetic_order": "ferromagnetic", "kind_of_order_is_decided_in_this_method": false, "net_moment_μB_per_formula_unit": 2.0, "band_gap_with_spin_orbit_eV": 1.65, "dimensions_of_bonding": 3, "is_polar": false, "nearest_neighbours_Å": {"Np–O": 2.17, "Ca–O": 2.39, "K–O": 2.71}, "neighbours": {"K1": "6 O (4 at 2.71 and 2 at 2.89 Å) [KO₆ octahedron, angles 71 to 109°]", "K2": "6 O (2 at 2.72, 2 at 2.75 and 2 at 2.86 Å) [KO₆ octahedron, angles 71 to 104°]", "Ca": "6 O (4 at 2.39 and 2 at 2.40 Å) [CaO₆ octahedron, angles 76 to 99°]", "Np": "6 O at 2.17 Å [NpO₆ octahedron, angles 86 to 94°]", "O1": "1 Np at 2.17 Å, 2 Ca at 2.39 Å and 3 K (2 at 2.75 and 1 at 2.89 Å)", "O2": "1 Np at 2.17 Å, 2 Ca at 2.39 and 2.40 Å and 3 K (1 at 2.71, 1 at 2.72 and 1 at 2.86 Å)"}, "shortest_distances_of_other_pairs_Å": {"K–K": 3.4, "Ca–Ca": 3.46, "Ca–Np": 3.46, "K–Ca": 3.64, "K–Np": 3.68}, "lowest_mixture_of_other_formulas": [{"formula": "K4NpO5", "space_group": "P-1", "share_of_atoms": 0.417, "formation_energy_eV_per_atom": -2.35, "structure_is_by_analogy": true}, {"formula": "CaO", "space_group": "Fm-3m", "share_of_atoms": 0.333, "formation_energy_eV_per_atom": -3.293, "structure_is_from": "the Materials Project"}, {"formula": "K2NpO3", "space_group": "C2/c", "share_of_atoms": 0.25, "formation_energy_eV_per_atom": -2.644, "structure_is_by_analogy": true}], "energy_above_that_mixture_meV_per_atom": -21}, "structure": {"cell": {"a": 6.026, "b": 10.383, "c": 6.465, "beta": 107.84}, "sites": [["K", "2a", 0, 0, 0], ["K", "4g", 0, 0.3279, 0], ["Ca", "4h", 0, 0.1664, 0.5], ["Np", "2d", 0, 0.5, 0.5], ["O", "4i", 0.2571, 0, 0.6884], ["O", "8j", 0.2172, 0.3477, 0.689]], "relaxed_in": "r²SCAN+U (U = 1 eV on Np)", "before_relaxation": {"source": "a calculated one from the Alexandria database", "space_group": "C2/m", "cell": {"a": 6.061, "b": 10.498, "c": 6.541, "beta": 108.02}, "sites": [["K", "2a", 0, 0, 0], ["K", "4g", 0, 0.3292, 0], ["Ca", "4h", 0, 0.1667, 0.5], ["Np", "2d", 0, 0.5, 0.5], ["O", "4i", 0.26, 0, 0.6876], ["O", "8j", 0.2149, 0.3479, 0.6882]]}}, "notes_on_the_results": {"notes": ["The lowest orders that were compared lie within 1 meV per magnetic atom of each other, so in this method the crystal would order only below about 10 K, if at all, unless other pairs of spins couple more strongly.", "Through its 6 O, Ca shares edges with 3 Ca and 3 Np. Through its 6 O, Np shares edges with 6 Ca. That count leaves out K.", "The relaxed crystal is itself among the listed phases, one from Alexandria.", "The magnetic order is undecided, since the lowest states are too close to rank with confidence.", "Occupations of the f shells' natural orbitals, out of 1 for each spin, with U = 1 eV on Np: Np, majority 1.00, 0.99, 0.30, 0.28, 0.18, 0.10, 0.09 and minority 0.19, 0.17 × 2, 0.09, 0.08, 0.05, 0.00. These 5f orbitals are found without spin–orbit coupling, which would mix them, so the real states are combinations of them.", "The electrons with a U may settle in several states, and this is the lowest that a search found in this cell.", "The band gap is indirect, from a point near k = (0.51, 0, −0.43) to a point near k = (0, 0.64, 0). Both edges of the gap belong to the majority spin. The least direct gap within one spin lies at the zone-boundary point k = (0.5, 0.5, −0.5). Here k is in the reciprocal axes of the conventional cell."]}, "run_times": {"relaxation_and_ground_state": ["The learned potential PET-OMat, first guess at the structure, which DFT may not use (12 atoms): 11 s on 4 vCPUs (AMD EPYC).", "r²SCAN+U single point, 13 runs: from 10 s (12 atoms, 32 k-points, light settings) to 63 s (24 atoms, 21 k-points, spin-polarised, light settings) on 4 vCPUs, summing to 6.3 min.", "r²SCAN+U single point, 6 runs (spin-polarised): from 11 s (24 atoms, 18 k-points, light settings) to 1.8 min (24 atoms, 96 k-points) on 16 vCPUs, summing to 3.1 min.", "r²SCAN+U search for the lowest filling of the orbitals, 2 runs (12 atoms, 18 k-points, spin-polarised, light settings): 21 to 32 s each on 4 vCPUs (Intel Xeon).", "r²SCAN+U relaxation (12 atoms, 48 k-points, spin-polarised, 8 steps): 37 s on 16 vCPUs (AMD EPYC).", "r²SCAN+U single point with band energies, 2 runs (12 atoms, 192 k-points, spin-polarised): 16 s (bands at 30 k-points) and 19 s (bands at 84 k-points) on 16 vCPUs (AMD EPYC).", "r²SCAN+U single point with band energies (12 atoms, 32 k-points, bands at 16 k-points, spin-polarised): 40 s on 4 vCPUs (Intel Xeon).", "r²SCAN+U+SOC single point with band energies, 2 runs (12 atoms, 32 k-points): 32 s (bands at 16 k-points) and 88 s (with a search for the band edges over many further k-points) on 16 vCPUs (AMD EPYC).", "Together these used 2.2 vCPU-hours."]}}